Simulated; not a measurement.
{"formula": "CoCrRuO6", "space_group": "P4_2nm", "property": "magnetic ground state among collinear orders", "method": {"name": "r²SCAN+U (U = 2.3 eV on Co and 1 eV on Cr)", "program": "dft", "known_error": "On oxides and halides with a U in our tests, it told rightly whether a magnet has a net moment or is an antiferromagnet in 158 of 184, missed measured ordered moments by 0.3 μB on average, and gave an order to 10 of 11 that really have none. Its competing phases and elements may have used any of our builds. Put on one zero, their energies agreed within 0.13 meV per atom in nine of ten, but about one magnetic run in fifty ended in another state."}, "notes": ["The moments are spins alone, and a site's is that within a sphere whose radius is about 0.4 of its atom's shortest bond. That holds only a third to three quarters of a 4d or 5d ion's spin.", "A label such as O1 counts that element's sites, in the structure's order.", "The polarisation is averaged over about 0.1 eV."], "caution": "Some of these results are doubtful; see the notes after them.", "values": {"magnetic_order": "ferromagnetic", "kind_of_order_is_decided_in_this_method": false, "net_moment_μB_per_formula_unit": 3.01, "magnetisation_T": 0.41, "site_moments_μB": {"Co": 0.03, "Cr": 1.94, "Ru": 0.48, "O1": -0.06}, "spin_polarisation_at_fermi_level_percent": 31, "whole_band_gap_of_the_insulating_spin_eV": 0.21, "list_of_orders": [{"order": "parallel spins", "energy_meV_per_magnetic_atom": 0}, {"order": "Co opposed to Cr and Ru (spins opposed in none of the Cr–Ru pairs at 2.94 Å, all of the Co–Cr pairs at 2.95 Å, all of the Co–Ru pairs at 2.96 Å, all at 3.44 Å and all of the Co–Cr pairs at 3.44 Å) (2.7 μB on Co and 1.2 μB on Ru)", "energy_meV_per_magnetic_atom": 154}, {"order": "spins opposed in none of the Cr–Ru pairs at 2.94 Å, none of the Co–Cr pairs at 2.95 Å, none of the Co–Ru pairs at 2.96 Å, all at 3.44 Å and all of the Co–Cr pairs at 3.44 Å (2.7 μB on Co and 1.1 μB on Ru)", "energy_meV_per_magnetic_atom": 220}, {"order": "Co and Cr opposed to Ru (spins opposed in all of the Cr–Ru pairs at 2.94 Å, none of the Co–Cr pairs at 2.95 Å, all of the Co–Ru pairs at 2.96 Å, all at 3.44 Å and none of the Co–Cr pairs at 3.44 Å) (2.7 μB on Co and 1.2 μB on Ru)", "energy_meV_per_magnetic_atom": 278}]}, "structure": {"cell": {"a": 4.403, "c": 8.853}, "sites": [["Co", "2a", 0, 0, 0], ["Cr", "2a", 0, 0, 0.3336], ["Ru", "2a", 0, 0, 0.6655], ["O", "4c", 0.1961, 0.1961, 0.8365], ["O", "4c", 0.1969, 0.1969, 0.1645], ["O", "4c", 0.199, 0.199, 0.4972]], "relaxed_in": "r²SCAN+U (U = 2.3 eV on Co and 1 eV on Cr)", "starting_structure": "a calculated one from the Alexandria database"}, "ground_state": {"method": "r²SCAN+U", "program": "dft", "energy_above_hull_meV_per_atom": 53}, "notes_on_the_results": {"notes": ["By their coarse meshes of k-points, the list's energies can be several meV off.", "The magnetic order is undecided, since the lowest states are too close to rank with confidence. One of them has a net moment of 1.0 μB per formula unit, and the values are for another.", "No state is clearly lower than this one, of those found from 33 collinear starts. The list's distances and energies, per Cr or Ru atom, are from rougher runs with fewer k-points, on the structure relaxed from parallel spins. With the two compared states relaxed and with the full k-points, the best other state lies 0.1 meV per Cr or Ru atom lower. That is so slight that parallel spins are shown by convention. The list leaves out further states, from +278 up.", "The best other state, which lay at +154 meV per Cr or Ru atom in the rougher runs, has relaxed into a structure that differs from the ground state's by a strain of up to 1.5% and shifts of up to 0.08 Å. A start with parallel spins that is relaxed from there reaches no clearly lower form.", "The electrons with a U may settle in several states, and this is the lowest that a search found in this cell.", "It is a half-metal, with its gap in the minority spin. The polarisation's average reaches an edge of that gap, so the polarisation isn't a half-metal's 100% in the other spin, and the crystal may only be near one.", "The crystal comes out as a metal with its U, which suits insulators: a U favours moments, and an order of charges or orbitals that would open a gap can be missed.", "The ground state leaves out spin–orbit coupling, which is strong on Ru, and can change or remove the moments, and with them the order and any gap."]}}